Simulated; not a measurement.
{"formula": "Na2PtO3", "space_group": "Fddd", "property": "effective masses", "method": {"name": "r²SCAN without spin–orbit coupling or phonons, as the bare bands' conductivity masses, averaged over each edge's carriers at 300 K", "program": "The DFT code and BoltzTraP2 26.3.1", "known_error": "We have no test on the edges of a gap that may lie between d levels, whose masses depend strongly on the functional."}, "notes": ["A carrier's mass is the harmonic mean over directions.", "The distance to the next band is the least at one k-point, among the states within 0.1 eV of the edge.", "Coordinates of k are in the reciprocal axes of the conventional cell.", "The remaining notes are on the crystal's structure and ground state.", "In our tests on compounds of Rh, Ir, Pd, Pt or Au with oxygen or a halogen, the gap in r²SCAN was typically 30 to 50% narrower than HSE06's, which may itself be too wide."], "structure": {"origin_choice": 2, "cell": {"a": 6.37, "b": 8.932, "c": 18.749}, "sites": [["Na", "16g", 0.125, 0.125, 0.0455], ["Na", "16g", 0.125, 0.125, 0.3692], ["Pt", "16g", 0.125, 0.125, 0.5414], ["O", "16e", 0.4154, 0.125, 0.125], ["O", "32h", 0.1018, 0.355, 0.7144]], "relaxed_in": "r²SCAN", "starting_structure": "a measured one from the Crystallography Open Database"}, "values": {"electron_mass_mₑ": 2.0, "electron_masses_by_direction_mₑ": {"along c": 1.7, "along b": 1.8, "along a": 3.0}, "electron_density_of_states_mass_mₑ": 3.1, "effective_density_of_conduction_states_at_300_K_per_cm3": 1.4e+20, "conduction_bottom_at": "near k = (0.67, 0, 0)", "distance_to_the_next_conduction_band_eV": 0.1, "hole_mass_mₑ": 2.4, "hole_masses_by_direction_mₑ": {"along b": 1.4, "along c": 3.4, "along a": 3.7}, "hole_density_of_states_mass_mₑ": 2.5, "effective_density_of_valence_states_at_300_K_per_cm3": 1e+20, "valence_top_at": "Γ", "distance_to_the_next_valence_band_eV": 0.05}, "ground_state": {"method": "r²SCAN", "program": "dft", "energy_above_hull_meV_per_atom": 0, "magnetic_order": "none"}, "run_times": {"this_property": ["r²SCAN single point with band energies, 6 runs (24 atoms, 48 k-points): from 7 s (bands at 40 k-points) to 30 s (bands at 320 k-points) on 16 vCPUs (AMD EPYC), summing to 2.0 min.", "r²SCAN single point with band energies (24 atoms, 48 k-points, bands at 1 k-point): 12 s on 4 vCPUs (AMD EPYC).", "BoltzTraP2, band interpolation and Boltzmann transport (24 atoms, 10 bands, 540 irreducible k-points): 19 s on 4 vCPUs (AMD EPYC).", "Together these used 34 vCPU-minutes."]}}